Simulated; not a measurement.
{"formula": "ZrNiSn", "space_group": "F-43m", "property": "point defect", "of": {"defect": "C on Sn's site"}, "method": {"name": "r²SCAN supercell at one k-point, searched from several starting structures in PBEsol, corrected for its size, and set against HSE06's band edges", "program": "VASP 6.6.1, with our DFT code for the band edges and the permittivity, and pydefect 0.10.1 for the correction"}, "notes": ["An electron that might trap itself beside it wasn't sought. Only the nearest neighbours are listed, so longer bonds may be left out.", "The remaining notes are on the crystal's structure and ground state.", "In an intermetallic compound, boride, carbide or silicide of a transition metal, the gap in r²SCAN can be too wide as well as too narrow."], "caution": "The crystal's structure or ground state is in some doubt; see the notes after the results.", "structure": {"cell": {"a": 6.114}, "sites": [["Zr", "4a", 0, 0, 0], ["Ni", "4c", 0.25, 0.25, 0.25], ["Sn", "4b", 0.5, 0.5, 0.5]], "relaxed_in": "r²SCAN", "starting_structure": "a calculated one from the Materials Project"}, "values": {"host_band_gap_eV": 0.58, "stable_charges": [0], "transition_levels": [], "formation_energy_with_fermi_level_at_valence_band_top_eV": {"+2": 4.93, "+1": 4.63, "0": 4.62}, "formation_energy_with_fermi_level_in_mid_gap_eV": 4.62, "growth_for_these_energies": {"favours_the_defect": "most", "chemical_potentials_from_elements_at_0_K_eV": {"C": -0.27, "Sn": -0.51}, "in_equilibrium_with": ["solid ZrC from the Materials Project", "solid Ni₃Sn₂ from the Materials Project", "solid Zr₂Ni₇ from the Materials Project"]}}, "ground_state": {"method": "r²SCAN", "program": "our DFT code", "energy_above_hull_meV_per_atom": 0, "magnetic_order": "none"}, "notes_on_the_results": {"notes": ["Charges from +2 to −2 were calculated, in a supercell of 48 atoms whose images lie 10.6 Å apart. There, at one mean-value k-point, away from Γ, VASP relaxed 18 defect structures with PBEsol, and then, with r²SCAN, the best at each charge that the defect held. A relaxation stops, often at its first step in the second functional, once it is predicted to gain under 4 meV more in the first or 8 meV in the second, and that gain is counted. One that runs out of steps may have up to 50 meV left. The size correction (after Kumagai and Oba) uses a static permittivity of 25.", "Aligned by the mean electrostatic potential, HSE06's valence-band top lies 0.13 eV below r²SCAN's, and its conduction-band bottom 0.13 eV below r²SCAN's, whose gap is 0.59 eV with the supercell's settings. These values leave out spin–orbit coupling, which hardly changes the ground state's gap. Unless it is said below, a deep level stays put while those edges move, so its depth changes by that edge's shift.", "The defect is neutral at every Fermi level, with no level in the gap. No positive state was found to be stable in the gap (though the crossing (+1/0) lies only 0.01 eV inside the valence band).", "At a charge of 0, it has 3 Ni at 2.36 to 2.42 Å and 6 Zr at 2.68 to 3.19 Å, where Sn had 4 Ni at 2.65 Å and 6 Zr at 3.06 Å (of which 1 Ni is now 3.04 Å away), and lies 0.4 Å off the site.", "At a charge of +2 it or the atoms near it can rearrange, but the best such structure that was found misses being stable by 0.31 eV where it comes nearest: it has 3 Ni at 2.07 to 2.42 Å and 3 Zr at 2.54 to 2.64 Å, where Sn had 4 Ni at 2.65 Å and 6 Zr at 3.06 Å (of which 3 Zr are now 3.53 to 3.64 Å away and 1 Ni is now 3.52 Å away), and lies 0.8 Å off the site.", "The remaining notes are on the crystal's structure and ground state.", "Learned potentials relaxed some other structures of this formula and put them higher, and DFT didn't calculate them, so one may still be lower."], "on_the_method": {"known_error": "This sort of defect wasn't checked systematically, but donors' levels deeper than 0.1 eV were 0.4 eV from measured ones on average, and anion vacancies' 0.6 eV; formation energies were 0.5 eV off for Schottky and Frenkel pairs, nearly all in halides, and a like calculation of neutral oxygen vacancies was 0.8 eV off."}}, "run_times": {"this_property": ["Our DFT code, r²SCAN single point (3 atoms, 6×6×6 k-mesh): 6 s on 4 vCPUs (Intel Xeon Platinum 8259CL).", "Our DFT code, HSE06 single point with band energies (3 atoms, 7×7×7 k-mesh, bands at 2 k-points): 11 s on 16 vCPUs (AMD EPYC).", "Our DFT code, r²SCAN single point with band energies (3 atoms, 7×7×7 k-mesh, bands at 4 k-points): 3 s on 4 vCPUs (AMD EPYC 9R45).", "Our DFT code, r²SCAN DFPT Γ-point phonons, permittivity and Born charges with their ground state (3 atoms, 7×7×7 k-mesh, further k-points of its own for the field's response): 17 s on 4 vCPUs (Intel Xeon Platinum 8488C).", "pydefect, finite-size charge corrections, 17 runs: 2 to 3 s each on 4 vCPUs (Intel Xeon), summing to 36 s.", "Its runs, timed or not, include those on the perfect crystal, and any on an element, but not those behind its hull of competing phases."]}}